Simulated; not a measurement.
{"formula": "ReOs3", "space_group": "P6_3/mmc", "property": "orbital make-up of the electronic states", "method": {"name": "r²SCAN, with Löwdin's projections of the states", "program": "our DFT code", "known_error": "In our tests on 61 crystals, our DFT code and VASP agreed within 0.05 eV on a centre and 1 point on a share nine times in ten, but another choice of orbitals often changes a share by 10 to 60% of itself, and typically moves a centre by 0.1 eV, or by 0.3 for an early metal's d and 0.7 for a metal's p."}, "notes": ["Our DFT code projects the states on free atoms' orbitals, made orthogonal by Löwdin's method, and our own script averages over energy, so counts and shares are approximate.", "A shell's centre is the mean energy of the middle 80% of its filled states, over all its element's atoms, and its marks are the means around their 10% and 90% points. Its count includes its share of the bonds, so a formally empty shell has one too.", "Energies are from the Fermi level, and states are counted down to −12 eV. A shell may have gaps between its marks, so its centre is a mean and needn't be a level. Weight in a distant band can pull a mark far out, and the centre too.", "Densities of states are of both spins, and are converged to about 5%, except beside narrow peaks and in dips. Those at the Fermi level are averaged over about 0.1 eV, so beside a steep edge they take in its tail.", "The rest of the states lies in shells that aren't named, such as most elements' outer s, or in no orbital, as between the atoms. Most metals' empty p shells aren't projected on, so their neighbours' counts and shares take in part of that weight.", "These states are calculated without spin–orbit coupling, which would split Os 5d and Re 5d."], "structure": {"cell": {"a": 5.493, "c": 4.333}, "sites": [["Re", "2c", "1/3", "2/3", 0.25], ["Os", "6h", 0.8327, 0.6654, 0.25]], "relaxed_in": "r²SCAN", "starting_structure": "a calculated one from the Materials Project"}, "values": {"filled_shells": {"Re 5d": {"electrons_per_atom": 5.8, "centre_eV": -3.6, "lower_mark_eV": -6.7, "upper_mark_eV": -1.0}, "Os 5d": {"electrons_per_atom": 6.9, "centre_eV": -3.67, "lower_mark_eV": -6.6, "upper_mark_eV": -1.0}}, "states_at_the_fermi_level_per_eV_per_atom": 0.55, "mean_states_per_eV_per_atom_in_ranges_from_the_fermi_level": {"−1.5 to 0 eV": 0.79, "−0.3 to 0 eV": 0.59, "0 to 0.3 eV": 0.49, "0 to 1.5 eV": 0.55}, "shares_at_the_fermi_level_percent": {"Os 5d": 73, "Re 5d": 18, "the rest": 9}, "states_at_the_fermi_level_per_eV_per_atom_of_its_element": {"Re 5d": 0.38, "Os 5d": 0.53}}, "ground_state": {"method": "r²SCAN", "program": "our DFT code", "energy_above_hull_meV_per_atom": 0, "magnetic_order": "none"}, "notes_on_the_results": {"notes": ["Within 1.5 eV of the Fermi level the density of states, per eV and atom and averaged over about 0.1 eV, is highest (1.09) at −1.30 eV. Within 1.5 eV of the Fermi level it is lowest (0.43) at +0.70 eV."]}, "run_times": {"this_property": ["Our DFT code, r²SCAN single point with density of states (8 atoms, 8×8×8 k-mesh, 2,940-point k-mesh for the density of states): 49 s on 4 vCPUs (Intel Xeon)."]}}